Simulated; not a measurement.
{"fragment": "CCHCH(O)CHCCC", "formula": "C7H3O", "face": "Ru(10-11)", "about": "Part of a network of reactions for the thermal atomic layer deposition of Ru on itself. The slab was cut from the crystal at rev-vdW-DF2's lattice (a = 2.711, c = 4.276 Å), and is 6.5 Å thick, with its lowest 50% of atoms held. In rev-vdW-DF2 its surface energy is 10% above that of the lowest face that was tried, (0001). In rev-vdW-DF2's tests of this slab with Cl, CO and an adatom, a finer k-mesh than the energies' moved an energy of adsorption by up to 0.02 eV (1.0%), a wider cell (where the site was the same) by 0.008 eV (0.4%), and more held layers by 0.09 eV (4.8%), where the percentages are of those energies' mean size.", "method": "Plane-wave PAW DFT. rev-vdW-DF2 made the structures and vibrations, from starts that learned potentials proposed, and r²SCAN+rVV10, optB88-vdW and RPBE are single points on those structures. optB88-vdW is close kin to rev-vdW-DF2, so their agreement shows little, and RPBE has no dispersion, so it binds large fragments too weakly. A star marks what is adsorbed. Each fragment is alone in its cell on a clean face, where a film that grows is crowded and rough. Energies are electronic, with no zero-point energy unless they say so. The slab is Ru56, with its lowest 28 atoms held, in a cell of 0.93 nm² by 22.5 Å, with a dipole correction. Its k-mesh is 2×2 shifted for structures and 3×3 for energies, which are extrapolated from a Gaussian smearing of 0.2 eV. Each energy had a search for lower electronic states. rev-vdW-DF2's also tested for a magnet, and the other methods have spin only where it found one. Free molecules and solids were relaxed in rev-vdW-DF2 too, in cells and meshes of their own, and each method has one cutoff for them and the slab. Atoms count as bonded within 1.22 times the sum of their covalent radii plus 0.1 Å, and hollows of different stacking aren't told apart. Wavenumbers are with the slab held still, so by the reduced mass the stretch of a bond to one of its atoms is too low, by up to about half where that atom is much the lighter.", "search": "The learned potential PET-MAD relaxed 112 starts, which were made by docking it at random sites. It then tried 96 changes to the lowest. Another learned potential relaxed 144 more starts. DFT relaxed 3 of the proposed structures.", "known_errors": ["Against 9 binding energies of H, O and small molecules on Ru, Rh and Ir, derived from measurements, the mean absolute error was 0.33 eV (29% of the mean size) in rev-vdW-DF2, 0.49 (43%) in r²SCAN+rVV10, 0.33 (29%) in optB88-vdW and 0.29 (25%) in RPBE. In rev-vdW-DF2, all of them were too strong. RPBE's error is mostly that of NH₃ and two alkanes, which it binds too weakly or not at all. In rev-vdW-DF2, 7 differences between them of over 0.2 eV (0.61 on average) were 25% off, and 100% had the right sign. So rev-vdW-DF2 missed our pass mark (0.2 eV and 25%, with differences under 50% off and 85% right in sign). Trends between faces are barely tested. No measured case had a halogen, a precursor or a large ligand, or was on Mo or a compound.", "A random 75 early fragments were searched again, about three times as hard and from another seed. In rev-vdW-DF2 that found a state over 0.1 eV lower (3% of a mean formation energy) in 6 of them, by at most 0.8 eV. The larger ones among them had had about 50 to 65 starts on PET-MAD, where later ones have 112."], "first_starts_that_became_something_else_on_PET-MAD": {"CCHC(O)CHCCC* + H*": 17, "cyclo[CCCCCHCH(O)CH]*": 3, "cyclo[C(C)CCHCH(CHC)O]*": 2, "CCHCHO* + CHCCC*": 2, "others": 11}, "formation_energy_eV": {"reaction": "7 CH4(g) + H2O(g) → CCHCH(O)CHCCC* + 13.5 H2(g)", "rev-vdW-DF2": 6.8, "r²SCAN+rVV10": 7.55, "optB88-vdW": 7.09, "RPBE": 9.84, "range": "3.04 eV, 39% of their mean size (0.75 eV without RPBE)", "signs": "agree"}, "in_rev-vdW-DF2": {"bonded": "C to 4 Ru (×2); C to 2 Ru (×2); C to 1 Ru (×2); O to 2 Ru", "bonds_to_the_slab_Å": {"C1–Ru(s)": [2.08, 2.15, 2.26, 2.31], "C2–Ru(s)": [2.09, 2.17], "C3–Ru(s)": [2.02, 2.28], "C4–Ru(s)": [2.27], "O8–Ru(s)": [2.05, 2.12], "C9–Ru(s)": [2.17], "C11–Ru(s)": [2.11, 2.11, 2.2, 2.21]}, "own_bonds_Å": {"C1–C2": 1.38, "C2–C3": 1.41, "C3–C4": 1.41, "C4–C6": 1.53, "C6–O8": 1.46, "C6–C9": 1.53, "C9–C11": 1.45}, "bader_charge_e": -2.0, "bader_charges_e": {"C1": -0.4, "C2": -0.31, "C3": -0.23, "C4": -0.07, "C6": 0.47, "O8": -0.94, "C9": -0.11, "C11": -0.55}, "work_function_eV": {"clean": 5.2, "with_it": 4.66}, "d_band_centre_of_the_bonded_atoms_when_clean_eV": -1.38, "largest_move_of_a_slab_atom_Å": 0.14, "wavenumbers_cm-1": "202 211 272 317 327 343 358 377 395 410 434 445 482 500 532 606 670 767 824 838 883 921 999 1113 1194 1211 1238 1275 1329 1491 2853 2995 3005", "poses_and_their_eV_above_it_on_the_structures_mesh": [["C to 4 Ru (×2); C to 2 Ru (×2); C to 1 Ru (×2); O to 2 Ru", 0.0], ["C to 4 Ru (×2); C to 2 Ru (×2); C to 1 Ru (×2); O to 2 Ru", 0.3], ["C to 4 Ru (×2); C to 2 Ru; C to 1 Ru (×2); O to 2 Ru", 0.53]], "structure_Å": "C1 0.00 0.00 0.95; C2 -1.24 0.02 1.55; C3 -2.45 -0.70 1.61; C4 -3.79 -0.59 2.03; H5 -4.04 0.28 2.66; C6 -4.73 -1.78 2.25; H7 -4.97 -1.84 3.33; O8 -6.00 -1.50 1.60; C9 -4.18 -3.13 1.78; H10 -3.37 -3.53 2.40; C11 -4.95 -4.01 0.93; Ru(s) 1.11 -1.39 -0.25; Ru(s) 1.19 1.26 -0.21; Ru(s) -1.49 -1.53 0.05; Ru(s) -1.50 1.43 0.04; Ru(s) -3.72 -0.05 -0.17; Ru(s) -6.32 -0.05 0.08; Ru(s) -6.42 -2.78 0.05; Ru(s) -3.74 -2.82 -0.33; Ru(s) -3.74 -5.45 -0.23; Ru(s) -6.36 -5.46 0.06"}, "run_times": ["a search for a fragment's poses with the learned potential PET-MAD (67 atoms): 499 s on 16 vCPUs (AMD EPYC).", "relaxations with a learned potential, and not DFT (67 atoms): 21 s on one shared H100.", "rev-vdW-DF2 relaxation of a slab, 4 runs (56 to 67 atoms): 27 to 75 s each on 16 vCPUs (AMD EPYC, Intel Xeon).", "rev-vdW-DF2 single point on a slab, with a search for lower electronic states, 3 runs (56 to 67 atoms): 19 to 408 s each on 16 vCPUs (AMD EPYC, Intel Xeon).", "r²SCAN+rVV10 single point on a slab, with a search for lower electronic states, 2 runs (56 to 67 atoms): 128 to 134 s each on 16 vCPUs (AMD EPYC).", "optB88-vdW single point on a slab, with a search for lower electronic states, 2 runs (56 to 67 atoms): 45 to 143 s each on 16 vCPUs (AMD EPYC, Intel Xeon).", "RPBE single point on a slab, with a search for lower electronic states, 2 runs (56 to 67 atoms): 49 to 65 s each on 16 vCPUs (Intel Xeon).", "rev-vdW-DF2 force constants of an adsorbate by finite differences in the DFT code, 2 runs (67 atoms): 339 to 1,119 s each on 16 vCPUs (AMD EPYC, Intel Xeon)."]}